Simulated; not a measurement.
{"material": "amorphous Hf₆₇Al₂₂Ti₁₁ oxide", "nominal_atomic_percent": {"Al": 7.61, "Hf": 23.18, "O": 65.4, "Ti": 3.81}, "how_its_cells_were_made": "The learned potential PET-MAD-S 1.6 cooled 6 melts of about 103 atoms (starting temperature 4100 to 4400 K) at 89 to 97 K/ps, with its pressure corrected to DFT's, to 45% of their starting temperature, and then to 300 K in a few ps. VASP, in r²SCAN+rVV10 without spin, then relaxed each glass's atoms and volume at 0 K. Springs kept the hot anions from pairing. So fast a quench leaves more disorder than a real glass has, and the composition may really crystallise or unmix.", "cell": "Number 3 of 6. One cell's values scatter about the glass's.", "atoms_in_the_cell": {"Al": 8, "Hf": 24, "O": 68, "Ti": 4}, "structure": {"method": "A learned potential's quench, last relaxed in r²SCAN+rVV10 by our DFT code.", "cubic_cell_side_angstrom": 10.711, "positions_angstrom": {"Al": [[8.93, 4.1, 2.87], [9.6, 9.29, 5.07], [2.26, 2.15, 7.4], [0.02, 5.26, 8.33], [9.12, 7.87, 7.68], [2.02, 2.17, 1.63], [6.42, 6.69, 6.76], [0.23, 0.1, 1.7]], "Hf": [[1.02, 5.25, 2.87], [2.63, 4.28, 9.53], [5.01, 0.61, 2.93], [5.83, 5.84, 3.26], [8.98, 5.11, 5.71], [1.54, 0.56, 4.47], [6.38, 8.77, 4.67], [3.11, 7.49, 9.1], [5.63, 5.59, 10.1], [5.14, 1.89, 7.95], [1.85, 6.64, 5.84], [8.65, 8.65, 1.94], [4.04, 9.64, 6.71], [3.39, 10.39, 10.65], [7.71, 3.77, 8.35], [6.23, 8.88, 9.29], [8.02, 0.48, 8.51], [8.52, 1.16, 4.31], [2.42, 8.19, 2.36], [3.35, 3.29, 4.66], [0.32, 7.63, 10.54], [5.55, 8.33, 1.5], [0.09, 2.22, 9.52], [8.28, 1.68, 0.93]], "O": [[10.25, 4.61, 1.76], [10.19, 4.38, 9.88], [10.23, 1.33, 0.5], [7.7, 0.21, 10.39], [6.46, 1.57, 4.25], [6.0, 10.69, 8.19], [4.29, 1.37, 9.82], [1.63, 3.02, 0.1], [3.84, 9.71, 2.0], [8.67, 2.35, 9.5], [1.34, 6.63, 1.42], [9.39, 6.9, 0.9], [6.21, 6.91, 8.51], [8.4, 2.93, 5.33], [6.05, 5.96, 1.29], [9.0, 10.71, 2.36], [9.86, 6.86, 8.92], [9.98, 0.57, 8.08], [7.63, 5.26, 9.7], [8.92, 2.37, 2.83], [1.6, 7.02, 3.93], [1.05, 8.82, 8.85], [5.77, 6.74, 5.09], [5.83, 8.56, 6.71], [6.99, 7.57, 3.0], [4.15, 4.2, 0.28], [1.51, 6.08, 9.3], [1.79, 0.45, 0.79], [9.41, 4.29, 7.47], [1.34, 9.71, 3.13], [4.2, 7.22, 2.76], [0.85, 1.5, 2.83], [6.24, 1.75, 1.5], [3.88, 9.37, 8.8], [1.1, 3.59, 8.2], [3.08, 7.71, 7.0], [2.3, 3.71, 2.85], [7.12, 2.06, 7.39], [10.2, 4.78, 4.17], [10.26, 0.26, 4.99], [3.5, 3.16, 8.14], [5.33, 9.9, 0.15], [10.44, 9.21, 0.9], [8.22, 6.97, 6.42], [8.01, 3.88, 1.19], [1.57, 0.98, 8.55], [7.25, 8.33, 0.36], [3.96, 5.68, 8.85], [7.61, 4.85, 3.91], [6.41, 9.84, 2.78], [0.19, 6.0, 6.61], [8.12, 9.1, 8.42], [9.5, 8.25, 3.7], [6.92, 4.77, 6.62], [4.68, 9.85, 4.74], [5.14, 3.98, 3.8], [7.93, 9.96, 5.2], [1.8, 2.3, 5.7], [2.37, 8.46, 0.2], [4.73, 7.47, 10.43], [5.94, 3.34, 9.43], [4.95, 2.93, 6.04], [3.43, 1.31, 4.02], [3.69, 0.88, 7.02], [2.71, 5.0, 5.43], [10.23, 8.82, 6.65], [3.79, 1.75, 1.58], [1.91, 10.0, 6.19]], "Ti": [[9.01, 5.16, 0.29], [6.47, 3.29, 5.09], [0.71, 10.11, 7.67], [4.99, 2.53, 0.36]]}}, "density": {"method": "The volume that VASP's r²SCAN+rVV10 gave after the learned potential's quench.", "known_error": "It was 4% from the measured density (root mean square) in 45 oxide glasses and dense films.", "g_per_cm3": 7.81}, "thermal_conductivity": {"method": "Calculated by the harmonic theory of Allen and Feldman, in r²SCAN+rVV10 without spin, by our plane-wave PAW DFT code. That relaxed the cell's atoms again at its volume, to 0.003 eV/Å, and found its force constants by perturbation theory, at 500 eV and Γ. They were interpolated to 4×4×4 wavevectors, with the long-ranged forces of the Born charges. A mode's diffusivity sums its couplings to the others by the heat flux, and we gave that sum's delta function a Gaussian's standard deviation of 1.2 meV, which is four spacings of the lower half of the modes. The modes have Bose–Einstein statistics, and the structure is frozen at every temperature. Anharmonicity, the long free paths of sound waves, any electrons' heat and a film's interfaces are left out.", "known_error": "It usually reads low, and it failed its check on films. For about 55 bulk oxide glasses at room temperature, it gave a median 0.8 of the measured value, and 0.65 to 1.1 for eight in ten. About a quarter of those were measured as diffusivities, which we multiplied by our own heat capacities. For 19 oxide and nitride films the median was 0.8 too, but that range was 0.5 to 1.6, and it predicted the changes between one laboratory's films no better than assuming none. In–Zn and In–Ga–Zn oxides read 0.45 to 0.75, and no oxide of Hf or Zr could be checked. Other temperatures are nearly unchecked, and the cold values can be much lower still, as Si₃N₄'s was at 100 K.", "at_300_k_w_per_m_k": 0.862, "along_x_y_and_z_at_300_k_w_per_m_k": [0.866, 0.86, 0.859], "by_temperature_w_per_m_k": {"100 K": 0.373, "150 K": 0.544, "200 K": 0.682, "250 K": 0.785, "300 K": 0.862, "400 K": 0.96, "500 K": 1.02, "600 K": 1.05}}, "dielectric_response": {"method": "Perturbation theory in r²SCAN+rVV10 by our DFT code, on a shifted 2×2×2 mesh, with the ions' part from the harmonic modes at Γ. One soft mode can dominate that part in a cell.", "known_error": "These weren't themselves checked against measurements. In 356 oxide cells both constants were a median 2% above those of a method in VASP, whose static constant erred by about 25% against measured oxides. That one was 1.6 to 1.8 times too high for five of nine films with much La or Zr, and only 0.4 to 0.6 of the four highest measured constants, those of Nb₂O₅, SrTa₂O₆, LaLuO₃ and a bismuth borate.", "electronic_dielectric_constant": 4.2, "static_dielectric_constant": 16.9, "mean_born_charges_e": {"Al": 3.11, "Hf": 4.92, "O": -2.37, "Ti": 4.57}}, "run_times": ["r²SCAN+rVV10 relaxation, perturbation theory with a field and Allen–Feldman sums in our DFT code (104 atoms): 786 s on 16 vCPUs (AMD EPYC)."]}